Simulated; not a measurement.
{"formula": "K3Mg2PaSe6", "space_group": "C2/m", "property": "refractive index and optical absorption", "method": {"name": "r²SCAN+rVV10 by independent particles, moved to HSE06's gap, without excitons, local fields, phonons or spin–orbit coupling", "program": "dft", "known_error": "In our tests on 54 crystals with direct gaps over 1.2 eV, it missed the refractive index measured below the gap by 3% on average, while Abbe numbers were about a quarter too high, and absorption near the edge was often only half the measured."}, "notes": ["If p, d or f levels of Pa form a band edge, spin–orbit coupling mixes them, which can brighten a weak or forbidden transition, though not one that parity forbids, and can shrink the spread between polarisations. r²SCAN+rVV10 misplaces the f levels of Pa, so the transitions from or to them are unreliable.", "The onsets share the error of HSE06's gap. In our three tests on gaps that end in an empty f level, HSE06 without spin–orbit coupling lay 0 to 1.1 eV above the measured optical gap.", "Coordinates of k are in the reciprocal axes of the conventional cell.", "The remaining notes are on the crystal's structure and ground state.", "Few compounds of Pa have been made, so a missing competing phase is likelier than usual.", "The gap in r²SCAN+rVV10 is typically 20 to 30% too narrow, by our tests.", "With spin–orbit coupling a gap in r²SCAN+rVV10 is usually too narrow, so it needn't be nearer the real one than the gap without."], "caution": "Some of these results are doubtful; see the notes after them.", "structure": {"cell": {"a": 7.012, "b": 12.148, "c": 7.912, "beta": 107.15}, "sites": [["K", "2a", 0, 0, 0], ["K", "4g", 0, 0.3317, 0], ["Mg", "4h", 0, 0.1665, 0.5], ["Pa", "2d", 0, 0.5, 0.5], ["Se", "4i", 0.2341, 0, 0.7014], ["Se", "8j", 0.2336, 0.3334, 0.7008]], "relaxed_in": "r²SCAN+rVV10", "starting_structure": "a calculated one from the Alexandria database"}, "values": {"refractive_index_at_long_wavelengths": 2.25, "electronic_permittivity": 5.06, "refractive_index_at_589_nm": 2.39, "refractive_index_at_589_nm_by_polarisation": {"perpendicular to the ab plane": 2.28, "along b": 2.44, "along a": 2.44}, "birefringence_at_long_wavelengths": 0.114, "birefringence_at_589_nm": 0.165, "abbe_number": 11, "onset_of_direct_absorption_at_1_per_μm_eV": 3.14, "onset_above_band_gap_eV": 0.26, "onset_of_direct_absorption_at_10_per_μm_eV": 3.29, "direct_absorption_at_589_nm_per_μm": 0, "efficiency_of_an_ideal_solar_cell_0.5_μm_thick_by_direct_absorption_percent": 3.2}, "ground_state": {"method": "r²SCAN+rVV10", "program": "dft", "energy_above_hull_meV_per_atom": 0, "magnetic_order": "none"}, "notes_on_the_results": {"notes": ["Every transition is moved up by 1.01 eV, which makes the least direct gap 2.91 eV, as in HSE06. The band gap in HSE06 is 2.87 eV, and without phonons nothing is absorbed between the two.", "The transition across r²SCAN+rVV10's least direct gap, at a point near k = (0.66, 0, −0.08), is forbidden or nearly so: its Kane energy 2|p|²/m is under 0.01 eV. The first transition at that point whose mean Kane energy is 1 eV or more lies 2.64 eV higher.", "Some polarisation reaches 1 per μm at 3.13 eV, and at 3.26 eV all of them do, a spread of 0.14 eV. The first polarisation lies along a and the last perpendicular to the ab plane, 90° apart.", "Up to 10 eV, the mean ε₂, smoothed by 0.1 eV, has peaks of 4.2 at 3.5 eV, 6.5 at 5.9 eV, 6.8 at 7.2 eV and 6.8 at 8.8 eV.", "Sunlight (AM1.5G) offers 2.6 mA/cm² above the band gap of 2.87 eV, of which a film 500 nm thick on a mirror, with no reflection at its front, absorbs 1.3. With only the radiative loss of a perfect absorber with that gap, a film's efficiency would be 3.2%.", "Spin–orbit coupling, which is left out, narrows the least direct gap by 0.18 eV, and may move the onsets by as much. The Abbe number would be lower, with the edge so near to blue light."]}, "run_times": {"this_property": ["HSE06 single point with band energies (12 atoms, 30 k-points, bands at 5 k-points): 3.1 min on 16 vCPUs (Intel Xeon).", "r²SCAN+rVV10 single point with independent-particle optics (12 atoms, 4×4×4 k-mesh, 148 bands, k·p interpolation between the k-points): 2.6 min on 4 vCPUs (Intel Xeon).", "r²SCAN+rVV10 single point with independent-particle optics (12 atoms, 4×4×4 k-mesh, 1 k-point for the optics, 34 empty bands): 82 s on 4 vCPUs (Intel Xeon).", "Together these used 65 vCPU-minutes."]}}